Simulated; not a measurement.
{"subject": "A step of wet etching: the Si–O bond of SiF₃–OSiH₃, attacked in water by HF, with 2 further water molecules", "context": "The cluster is a free molecule that stands for one site of SiO₂, with no lattice to hold it. The etchant is met in dilute HF. Clusters and etchants are crossed systematically, so this needn't be a workable etch, and one step's rate isn't a film's etch rate.", "cluster_smiles": "F[Si:1](F)(F)[O:2][SiH3]", "etchant_smiles": "[FH:3]", "numbered_atoms": "1 is the centre, 2 leaves it, and 3 or an atom like it attacks. Protons on N, O, S and halogens are free to move, so the names are of the starting forms.", "total_charge": 0, "method": {"search": "A learned potential (OrbMol-v2), with a correction for the solvent that we fitted to DFT, searched at random for the complexes, intermediates and saddles, with protons passing directly or by way of the other molecules. It kept only paths on which the named etchant breaks the named bond, though a water may bind the centre too, and which leave the cluster's other bonds whole. So an attack by another of the molecules, on another bond or on a capping group may be faster. Most of that search ran on a quicker network that we taught to copy the potential, which then refined the lowest. All structures are closed shells, so no path by way of radicals, or of the solid's own electrons and holes, was searched.", "structures_and_vibrations": "B3LYP-D4 in PySCF, in a C-PCM continuum of water with SMD's radii (but at least 2 Å for metals), then converged the lowest candidates, followed each saddle downhill to both its ends by relaxations in short steps, and gave the vibrations, by differences of its forces. Its basis is def2-SVP on H to F, and def2-TZVP on heavier atoms without the main groups' f functions, with diffuse functions on N, chalcogens and halogens. Every structure, vibration and energy here is from DFT or beyond. ", "energies": "Final energies are single points by PySCF, in the def2-TZVPD basis with density fitting, in SMD's continuum of water at 25 °C, with SMD18's radii for Br and I and at least 2 Å for each metal. Elements past Kr have def2's scalar-relativistic core potentials, and there is no other relativity, no spin–orbit coupling and no counterpoise correction. The second continuum is C-PCM, with 1.2 times the van der Waals radii (1.32 Å for H, and at least 2.4 Å for metals) and no surface tensions. The values in a vacuum are on the same structures. There most ions with two or more negative charges don't bind their last electrons, which only the basis holds in. CCSD(T) is a composite estimate of its basis limit in a vacuum, with ωB97M-V's solvation energy added: Hartree–Fock in quadruple zeta, MP2's correlation extrapolated from triple and quadruple zeta (both by PySCF), and Psi4's DLPNO-CCSD(T) less its local MP2 in triple zeta, with its normal cut-offs, but for a tight one on pairs and looser ones on triples. The bases are jun-cc-pV(n+d)Z for H, B to F and Al to Cl, cc-pwCVnZ for the d block, and aug-cc-pwCVnZ less its highest diffuse shell for the heavier p block, with core potentials from Cu on. The d block's outer cores and the heavier p block's d shells are correlated, and other cores are frozen. On 14 small reactions of ours, the local approximation was 0.014 eV (0.6% of their mean size) from canonical CCSD(T) on average, and at most 0.04 eV (3%), and bound every complex a little too weakly.", "charges_and_bond_orders": "Charges, Wiberg's bond orders (both in intrinsic atomic orbitals) and frontier levels are ωB97M-V's in SMD. Atoms are numbered by their lines in that point's own structure, and angles are in degrees.", "free_energies": "A free energy adds to each method's energy the zero-point and thermal terms of a rigid rotor and harmonic oscillator, with Grimme's free-rotor entropy for soft modes, at 1 mol/L. Each state is the lowest arrangement that was found for it, with no symmetry number or entropy of conformers, so values are for one bond. Changes of conformer and of hydrogen bonds, the moves of protons away from an intermediate's centre or within the reactants' and products' complexes, and a metal's uptake of water are all taken to be fast.", "barriers_and_rates": "The barrier is the largest rise in free energy along the path, from the separate reactants, their complex, or any intermediate that is reached before that rise's top. B3LYP-D4, with estimated thermal terms, judges which minima off the path are so reached. But where such a minimum seemed deep enough to raise the barrier, and its way in lay within about 30 kJ/mol of that top, ωB97M-V at 25 °C settles it for all methods. Every method's barrier is along the path that is lowest by ωB97M-V, which needn't be its own lowest. Rates are Eyring's, with no tunnelling or recrossing. The continuum is that of pure water at 25 °C at every temperature, which is a rough stand-in for a hot or concentrated bath, and its own entropy is counted in the energy. Bringing molecules together costs a gas's entropy here, so a barrier from the separate reactants probably grows too fast with temperature, by roughly 15 kJ/mol in 100 K, and these rates give no reliable activation energy."}, "known_errors": "These calculations missed their check against measurements, in every method. On 31 measured rates of molecules in water, ωB97M-V's barriers are 13 kJ/mol (17%) off on average, which is over a hundredfold in rate. It orders 49 of 53 clearly different pairs of molecules' rates rightly, but its differences are about as far off as the measured ones are large. Against 19 etch rates of Si, Ge and their compounds, each taken as one site's barrier, it's 27 kJ/mol (30%) off, and orders only 16 of 21 clear pairs rightly, so it doesn't predict selectivities. Its 22 activation energies are 30 kJ/mol (51%) too low on average. No molecule tested an oxidation, fluoride's attack on Si, or any bond of Si or Ge but Si–O, and nothing tested HfO₂, ZrO₂, a low-k film or any III–V compound but AlN. For Si–O bonds, ωB97M-V's barriers are 13 kJ/mol (19%) too high on average for four methylsiloxanes with H₃O⁺ and OH⁻, but 30 (30%) too low against six etch rates of silica. In our own tests, three new searches in place of the one, with an earlier and less thorough way of following them up, moved 102 barriers by 4 kJ/mol (6%) on average, 13 of them by over 10, and by at most 26. Converging and vibrating the structures again in a triple-zeta basis on every atom moved 21 smaller cases' barriers by 1.2 kJ/mol (1.4%) on average, and by at most 4. The forces leave out the grid's response. Adding it, on a finer grid, moved 34 structures' free energies by 0.3 kJ/mol on average (0.4% of a typical barrier), and by at most 3.", "separate_reactants": {"about": "The zero of every level is the cluster alone at 1 mol/L, and the etchant together with its waters at 1 mol/L, each in the continuum.", "cluster": {"centre": "Si2", "centre's_charge": 2.16, "centre's_neighbours": [{"atoms": "Si2–O5", "group": "O(Si), which leaves", "length_ang": 1.569, "bond_order": 0.81, "charge": -1.02, "hydrogen_bonds_accepted": 0}, {"atoms": "Si2–F1", "group": "F", "length_ang": 1.585, "bond_order": 0.66, "charge": -0.57, "hydrogen_bonds_accepted": 0, "angle_from_the_leaving_atom": 112}, {"atoms": "Si2–F3", "group": "F", "length_ang": 1.586, "bond_order": 0.66, "charge": -0.57, "hydrogen_bonds_accepted": 0, "angle_from_the_leaving_atom": 112}, {"atoms": "Si2–F4", "group": "F", "length_ang": 1.586, "bond_order": 0.66, "charge": -0.57, "hydrogen_bonds_accepted": 0, "angle_from_the_leaving_atom": 112}], "highest_filled_eV": -11.712, "lowest_empty_eV": 0.612}, "etchant_with_its_waters": {"molecules": "HF + 2 H₂O", "highest_filled_eV": -11.916}}, "mechanism": "associative: the centre takes a new group, and the bond breaks afterwards", "lowest_path_found": [{"point": "the reactants' complex", "molecules": "Si₂H₃OF₃ + HF + 2 H₂O", "free_energy_at_25_C_kJ_per_mol": {"ωB97M-V": 23.0, "PBE0-D3(BJ)": 26.0, "r²SCAN-D4": 19.1, "LC-ωPBE-D3(BJ)": 26.7, "CCSD(T)": 27.8, "ωB97M-V in C-PCM": 29.6}, "energy_without_thermal_terms_by_ωB97M-V_kJ_per_mol": -26.8, "centre": "Si2", "centre's_charge": 2.13, "centre's_neighbours": [{"atoms": "Si2–O5", "group": "O(Si), which leaves", "length_ang": 1.578, "bond_order": 0.8, "charge": -1.02, "hydrogen_bonds_accepted": 0}, {"atoms": "Si2–F1", "group": "F", "length_ang": 1.585, "bond_order": 0.66, "charge": -0.57, "hydrogen_bonds_accepted": 0, "angle_from_the_leaving_atom": 114}, {"atoms": "Si2–F3", "group": "F", "length_ang": 1.584, "bond_order": 0.66, "charge": -0.56, "hydrogen_bonds_accepted": 0, "angle_from_the_leaving_atom": 115}, {"atoms": "Si2–F4", "group": "F", "length_ang": 1.591, "bond_order": 0.65, "charge": -0.57, "hydrogen_bonds_accepted": 0, "angle_from_the_leaving_atom": 109}]}, {"point": "saddle 1", "what": "Between the two ends of its descents, Si2–F7 forms and H13 moves from F7 to O8.", "unstable_mode_per_cm": "254i", "that_mode_mostly_changes": ["F7–H13", "Si2–F7", "O8–H13"], "free_energy_at_25_C_kJ_per_mol": {"ωB97M-V": 29.2, "PBE0-D3(BJ)": 32.6, "r²SCAN-D4": 21.6, "LC-ωPBE-D3(BJ)": 32.6, "CCSD(T)": 42.1, "ωB97M-V in C-PCM": 40.5}, "energy_without_thermal_terms_by_ωB97M-V_kJ_per_mol": -22.1, "centre": "Si2", "centre's_charge": 2.09, "centre's_neighbours": [{"atoms": "Si2–O5", "group": "O(Si), which leaves", "length_ang": 1.597, "bond_order": 0.78, "charge": -1.02, "hydrogen_bonds_accepted": 0}, {"atoms": "Si2–F1", "group": "F", "length_ang": 1.618, "bond_order": 0.61, "charge": -0.6, "hydrogen_bonds_accepted": 0, "angle_from_the_leaving_atom": 102}, {"atoms": "Si2–F3", "group": "F", "length_ang": 1.595, "bond_order": 0.64, "charge": -0.57, "hydrogen_bonds_accepted": 0, "angle_from_the_leaving_atom": 119}, {"atoms": "Si2–F4", "group": "F", "length_ang": 1.594, "bond_order": 0.65, "charge": -0.57, "hydrogen_bonds_accepted": 0, "angle_from_the_leaving_atom": 119}, {"atoms": "Si2–F7", "group": "F", "length_ang": 2.275, "bond_order": 0.18, "charge": -0.58, "hydrogen_bonds_accepted": 1, "angle_from_the_leaving_atom": 82}], "other_changing_bonds": [{"atoms": "F7–H13", "length_ang": 1.164, "bond_order": 0.38}, {"atoms": "O8–H13", "length_ang": 1.183, "bond_order": 0.44}]}, {"point": "intermediate 1", "what": "an adduct", "molecules": "Si₂H₃OF₄⁻ + H₃O⁺ + H₂O", "free_energy_at_25_C_kJ_per_mol": {"ωB97M-V": 11.5, "PBE0-D3(BJ)": 14.7, "r²SCAN-D4": 3.8, "LC-ωPBE-D3(BJ)": 14.9, "CCSD(T)": 22.8, "ωB97M-V in C-PCM": 29.4}, "energy_without_thermal_terms_by_ωB97M-V_kJ_per_mol": -52.8, "centre": "Si2", "centre's_charge": 2.06, "centre's_neighbours": [{"atoms": "Si2–O5", "group": "O(Si), which leaves", "length_ang": 1.678, "bond_order": 0.65, "charge": -0.99, "hydrogen_bonds_accepted": 1}, {"atoms": "Si2–F1", "group": "F", "length_ang": 1.631, "bond_order": 0.6, "charge": -0.6, "hydrogen_bonds_accepted": 0, "angle_from_the_leaving_atom": 121}, {"atoms": "Si2–F3", "group": "F", "length_ang": 1.693, "bond_order": 0.51, "charge": -0.62, "hydrogen_bonds_accepted": 1, "angle_from_the_leaving_atom": 91}, {"atoms": "Si2–F4", "group": "F", "length_ang": 1.693, "bond_order": 0.52, "charge": -0.63, "hydrogen_bonds_accepted": 0, "angle_from_the_leaving_atom": 91}, {"atoms": "Si2–F7", "group": "F", "length_ang": 1.63, "bond_order": 0.61, "charge": -0.6, "hydrogen_bonds_accepted": 0, "angle_from_the_leaving_atom": 120}]}, {"point": "saddle 2", "what": "Between the two ends of its descents, Si2–O9 forms and H13 moves from O8 to O5.", "unstable_mode_per_cm": "76i", "that_mode_mostly_changes": ["Si2–O9"], "free_energy_at_25_C_kJ_per_mol": {"ωB97M-V": 42.5, "PBE0-D3(BJ)": 53.2, "r²SCAN-D4": 37.2, "LC-ωPBE-D3(BJ)": 49.5, "CCSD(T)": 58.5, "ωB97M-V in C-PCM": 59.1}, "energy_without_thermal_terms_by_ωB97M-V_kJ_per_mol": -27.3, "centre": "Si2", "centre's_charge": 2.02, "centre's_neighbours": [{"atoms": "Si2–O5", "group": "O(Si), which leaves", "length_ang": 1.746, "bond_order": 0.55, "charge": -0.97, "hydrogen_bonds_accepted": 1}, {"atoms": "Si2–F1", "group": "F", "length_ang": 1.634, "bond_order": 0.58, "charge": -0.61, "hydrogen_bonds_accepted": 0, "angle_from_the_leaving_atom": 100}, {"atoms": "Si2–F3", "group": "F", "length_ang": 1.661, "bond_order": 0.55, "charge": -0.62, "hydrogen_bonds_accepted": 0, "angle_from_the_leaving_atom": 88}, {"atoms": "Si2–F4", "group": "F", "length_ang": 1.672, "bond_order": 0.54, "charge": -0.61, "hydrogen_bonds_accepted": 0, "angle_from_the_leaving_atom": 89}, {"atoms": "Si2–F7", "group": "F", "length_ang": 1.662, "bond_order": 0.57, "charge": -0.62, "hydrogen_bonds_accepted": 0, "angle_from_the_leaving_atom": 162}, {"atoms": "Si2–O9", "group": "OH₂", "length_ang": 2.503, "bond_order": 0.14, "charge": -0.7, "hydrogen_bonds_accepted": 1, "angle_from_the_leaving_atom": 81}], "other_changing_bonds": [{"atoms": "O5–H13", "length_ang": 1.455, "bond_order": 0.22}, {"atoms": "O8–H13", "length_ang": 1.058, "bond_order": 0.59}]}, {"point": "intermediate 2", "what": "an adduct", "molecules": "Si₂H₆O₂F₄ + H₂O", "free_energy_at_25_C_kJ_per_mol": {"ωB97M-V": 4.2, "PBE0-D3(BJ)": 17.3, "r²SCAN-D4": 3.3, "LC-ωPBE-D3(BJ)": 9.2, "CCSD(T)": 16.5, "ωB97M-V in C-PCM": 15.5}, "energy_without_thermal_terms_by_ωB97M-V_kJ_per_mol": -60.9, "centre": "Si2", "centre's_charge": 2.01, "centre's_neighbours": [{"atoms": "Si2–O5", "group": "OH(Si), which leaves", "length_ang": 1.857, "bond_order": 0.41, "charge": -0.84, "hydrogen_bonds_accepted": 0}, {"atoms": "Si2–F1", "group": "F", "length_ang": 1.671, "bond_order": 0.52, "charge": -0.62, "hydrogen_bonds_accepted": 0, "angle_from_the_leaving_atom": 85}, {"atoms": "Si2–F3", "group": "F", "length_ang": 1.661, "bond_order": 0.54, "charge": -0.63, "hydrogen_bonds_accepted": 0, "angle_from_the_leaving_atom": 87}, {"atoms": "Si2–F4", "group": "F", "length_ang": 1.656, "bond_order": 0.56, "charge": -0.62, "hydrogen_bonds_accepted": 0, "angle_from_the_leaving_atom": 91}, {"atoms": "Si2–F7", "group": "F", "length_ang": 1.662, "bond_order": 0.56, "charge": -0.63, "hydrogen_bonds_accepted": 0, "angle_from_the_leaving_atom": 174}, {"atoms": "Si2–O8", "group": "OH₂", "length_ang": 1.955, "bond_order": 0.35, "charge": -0.67, "hydrogen_bonds_accepted": 0, "angle_from_the_leaving_atom": 85}]}, {"point": "saddle 3", "what": "Between the two ends of its descents, Si2–O5 breaks.", "unstable_mode_per_cm": "64i", "that_mode_mostly_changes": ["Si2–O5"], "free_energy_at_25_C_kJ_per_mol": {"ωB97M-V": 32.6, "PBE0-D3(BJ)": 40.3, "r²SCAN-D4": 27.5, "LC-ωPBE-D3(BJ)": 39.3, "CCSD(T)": 42.6, "ωB97M-V in C-PCM": 41.6}, "energy_without_thermal_terms_by_ωB97M-V_kJ_per_mol": -32.9, "centre": "Si2", "centre's_charge": 2.08, "centre's_neighbours": [{"atoms": "Si2–O5", "group": "OH(Si), which leaves", "length_ang": 2.925, "bond_order": 0.05, "charge": -0.87, "hydrogen_bonds_accepted": 1}, {"atoms": "Si2–F1", "group": "F", "length_ang": 1.632, "bond_order": 0.59, "charge": -0.59, "hydrogen_bonds_accepted": 0, "angle_from_the_leaving_atom": 72}, {"atoms": "Si2–F3", "group": "F", "length_ang": 1.612, "bond_order": 0.61, "charge": -0.59, "hydrogen_bonds_accepted": 0, "angle_from_the_leaving_atom": 176}, {"atoms": "Si2–F4", "group": "F", "length_ang": 1.648, "bond_order": 0.58, "charge": -0.61, "hydrogen_bonds_accepted": 0, "angle_from_the_leaving_atom": 86}, {"atoms": "Si2–F7", "group": "F", "length_ang": 1.626, "bond_order": 0.6, "charge": -0.6, "hydrogen_bonds_accepted": 0, "angle_from_the_leaving_atom": 71}, {"atoms": "Si2–O8", "group": "OH₂", "length_ang": 1.847, "bond_order": 0.45, "charge": -0.71, "hydrogen_bonds_accepted": 0, "angle_from_the_leaving_atom": 84}]}, {"point": "the products' complex", "molecules": "SiH₄O₂F₄ + SiH₄O", "free_energy_at_25_C_kJ_per_mol": {"ωB97M-V": 9.3, "PBE0-D3(BJ)": 22.4, "r²SCAN-D4": 9.4, "LC-ωPBE-D3(BJ)": 15.2, "CCSD(T)": 20.9, "ωB97M-V in C-PCM": 22.4}, "energy_without_thermal_terms_by_ωB97M-V_kJ_per_mol": -60.2, "centre": "Si2", "centre's_charge": 2.02, "centre's_neighbours": [{"atoms": "Si2–O5", "group": "OH(Si), which leaves", "length_ang": 3.807, "bond_order": 0, "charge": -0.86, "hydrogen_bonds_accepted": 1}, {"atoms": "Si2–F1", "group": "F", "length_ang": 1.661, "bond_order": 0.56, "charge": -0.63, "hydrogen_bonds_accepted": 0}, {"atoms": "Si2–F3", "group": "F", "length_ang": 1.663, "bond_order": 0.54, "charge": -0.63, "hydrogen_bonds_accepted": 0}, {"atoms": "Si2–F4", "group": "F", "length_ang": 1.664, "bond_order": 0.53, "charge": -0.62, "hydrogen_bonds_accepted": 0}, {"atoms": "Si2–F7", "group": "F", "length_ang": 1.654, "bond_order": 0.56, "charge": -0.62, "hydrogen_bonds_accepted": 0}, {"atoms": "Si2–O8", "group": "OH₂", "length_ang": 1.871, "bond_order": 0.41, "charge": -0.69, "hydrogen_bonds_accepted": 0}, {"atoms": "Si2–O9", "group": "OH₂", "length_ang": 1.958, "bond_order": 0.35, "charge": -0.67, "hydrogen_bonds_accepted": 0}]}], "barrier": {"at_25_C_kJ_per_mol": {"ωB97M-V": 42.5, "PBE0-D3(BJ)": 53.2, "r²SCAN-D4": 37.2, "LC-ωPBE-D3(BJ)": 49.5, "CCSD(T)": 58.5, "ωB97M-V in C-PCM": 59.1}, "range_over_the_methods_kJ_per_mol": 21.9, "that_range_as_percent_of_ωB97M-V's_barrier": 52, "by_ωB97M-V_it_runs": "from the separate reactants to saddle 2", "its_parts_by_ωB97M-V_kJ_per_mol": {"energy_in_a_vacuum": 45.2, "the_continuum": -72.5, "zero_point_energy": 12.9, "thermal_enthalpy": -5.0, "minus_T_times_entropy": 61.9}, "the_same_rise_by_the_structures'_B3LYP-D4_kJ_per_mol": 53.5}, "rates": [{"celsius": 25, "barrier_by_ωB97M-V_kJ_per_mol": 42.5, "log10_of_the_rate_per_second_with_1_mol_per_L_of_etchant": {"ωB97M-V": 5.4, "PBE0-D3(BJ)": 3.5, "r²SCAN-D4": 6.3, "LC-ωPBE-D3(BJ)": 4.1, "CCSD(T)": 2.5, "ωB97M-V in C-PCM": 2.4}, "log10_of_the_dilute_rate_constant_from_the_separate_reactants_by_ωB97M-V_L_per_mol_s": 5.4}, {"celsius": 80, "barrier_by_ωB97M-V_kJ_per_mol": 53.4, "log10_of_the_rate_per_second_with_1_mol_per_L_of_etchant": {"ωB97M-V": 5.0, "PBE0-D3(BJ)": 3.4, "r²SCAN-D4": 5.7, "LC-ωPBE-D3(BJ)": 3.9, "CCSD(T)": 2.6, "ωB97M-V in C-PCM": 2.5}}], "net_reaction": {"about": "That bond's reaction with the neutral reagent, between separate molecules in the continuum with no explicit water, each at 1 mol/L but for water, which is pure. Against eight measured equilibria, ωB97M-V's net reactions are 28 kJ/mol (109%) too favourable for the four in which HF replaces a borate's OH, and 6 (47%) off on average for the rest. Against the NBS tables (Wagman et al., J. Phys. Chem. Ref. Data 11, Suppl. 2, 1982), ωB97M-V in SMD hydrates a lone HF 14 kJ/mol (43%) too weakly, and a water 4 kJ/mol (16%) too strongly, which by itself makes the side with HF too high.", "smiles": "F + F[Si](F)(F)O[SiH3] >> F[Si](F)(F)F + O[SiH3]", "free_energy_at_25_C_kJ_per_mol": {"ωB97M-V": -10.3, "PBE0-D3(BJ)": -9.0, "r²SCAN-D4": -14.7, "LC-ωPBE-D3(BJ)": -5.9, "CCSD(T)": -10.4, "ωB97M-V in C-PCM": -7.1}, "energy_without_thermal_terms_by_ωB97M-V_kJ_per_mol": -5.2}, "other_saddles_or_held_points": {"about": "These are the structures' own B3LYP-D4 energies, with no thermal terms, above the reactants' complex. None is on the paths above.", "list": [{"between": ["the products' complex", "intermediate 1"], "is_a_saddle": true, "energy_kJ_per_mol": 34.3, "changing_bonds_ang": ["Si–O 2.75", "Si–O 2.96"]}]}, "starts_in_the_search": 10115, "series": ["Si–OSiH₃, with OH or F on the centre, in which what changes is the number of F groups on the centre", "Si–OSiH₃, with F or OSiH₃ on the centre, in which what changes is the number of OSiH₃ groups on the centre", "SiF₃ bound to another Si through O, in which what changes is the group that leaves", "Si–OSiH₃, with F or CH₃ on the centre, in which what changes is the number of CH₃ groups on the centre", "SiF₃ bound to SiH₃ through a bridge, in which what changes is the bridge", "SiF₃–OSiH₃ with each etchant"], "structures_ang": {"the separate cluster": ["F -0.840 -1.371 2.127", "Si -1.008 -0.107 1.184", "F -0.867 1.173 2.108", "F -2.503 -0.129 0.655", "O 0.038 -0.112 0.014", "Si 1.081 0.096 -1.262", "H 1.416 1.532 -1.351", "H 0.395 -0.367 -2.486", "H 2.287 -0.714 -0.989"], "the reactants' complex": ["F -1.632 -1.328 2.357", "Si -0.524 -0.247 2.017", "F -1.243 1.038 1.431", "F 0.053 0.219 3.425", "O 0.662 -0.795 1.133", "Si 1.276 -1.724 -0.107", "F -1.707 -1.012 -0.539", "O -1.268 0.990 -1.839", "O 0.812 2.329 -0.755", "H 0.536 -3.000 -0.178", "H 1.178 -0.969 -1.372", "H 2.694 -1.968 0.234", "H -1.528 -0.188 -1.100", "H -1.023 0.777 -2.753", "H -0.485 1.469 -1.454", "H 1.607 1.784 -0.643", "H 0.591 2.625 0.143"], "saddle 1": ["F 0.031 3.295 0.745", "Si 0.194 2.009 -0.221", "F -1.350 1.662 -0.422", "F 0.856 2.719 -1.485", "O 1.097 1.041 0.672", "Si 2.001 -0.355 0.707", "F 0.328 0.271 -1.683", "O -1.318 -1.369 -1.358", "O -2.036 -1.208 1.152", "H 2.689 -0.356 2.017", "H 1.116 -1.534 0.604", "H 2.996 -0.344 -0.387", "H -0.476 -0.557 -1.537", "H -1.588 -1.337 -0.382", "H -0.954 -2.255 -1.521", "H -2.292 -0.291 1.344", "H -1.295 -1.388 1.753"], "intermediate 1": ["F 1.582 -2.538 0.323", "Si 1.254 -1.165 -0.493", "F -0.355 -1.670 -0.649", "F 2.879 -0.710 -0.356", "O 0.774 0.220 0.324", "Si 1.755 1.395 1.024", "F 1.390 -1.148 -2.117", "O -2.873 -0.705 -1.012", "O -1.759 0.909 0.493", "H 0.802 2.347 1.640", "H 2.616 0.800 2.068", "H 2.560 2.092 -0.001", "H -2.106 -1.310 -1.082", "H -2.324 0.255 -0.144", "H -3.580 -1.218 -0.588", "H -0.786 0.626 0.422", "H -1.828 1.819 0.148"], "saddle 2": ["F 1.687 -0.173 2.223", "Si 0.649 -0.721 1.085", "F 1.743 -1.180 -0.077", "F -0.785 -0.416 1.890", "O 0.403 0.754 0.183", "Si -0.389 2.132 0.698", "F 0.543 -2.306 1.575", "O 0.220 0.157 -2.218", "O -0.878 -1.610 -0.688", "H -1.858 1.979 0.588", "H 0.057 3.216 -0.207", "H -0.011 2.449 2.093", "H 0.442 0.534 -1.254", "H -0.271 -0.681 -1.953", "H 1.047 -0.099 -2.669", "H -1.820 -1.462 -0.499", "H -0.780 -2.573 -0.770"], "intermediate 2": ["F -0.137 2.029 0.809", "Si 0.608 0.574 1.157", "F 1.409 -0.882 1.147", "F -0.457 0.153 2.354", "O -0.511 -0.142 -0.141", "Si -1.746 0.665 -0.991", "F 1.702 1.282 2.189", "O 1.788 1.032 -0.333", "O -0.185 -2.593 -0.701", "H -1.154 1.724 -1.830", "H -2.730 1.202 -0.034", "H -2.346 -0.396 -1.828", "H 2.661 0.604 -0.330", "H 0.513 -2.954 -0.129", "H 1.936 1.982 -0.486", "H -0.972 -3.129 -0.508", "H -0.379 -1.150 -0.345"], "saddle 3": ["F 1.326 -0.314 -1.348", "Si -0.012 0.513 -1.783", "F -0.178 0.339 -3.376", "F 0.827 1.931 -1.791", "O 0.211 0.660 1.130", "Si 1.703 0.195 1.733", "F -1.332 1.258 -1.193", "O -0.957 -1.037 -1.439", "O -1.896 -1.111 0.896", "H 1.767 0.492 3.184", "H 2.799 0.910 1.039", "H 1.784 -1.260 1.498", "H -0.092 1.565 1.310", "H -0.481 -1.872 -1.591", "H -1.421 -1.108 -0.505", "H -2.780 -0.720 0.985", "H -1.268 -0.442 1.252"], "the products' complex": ["F 0.185 3.100 -0.277", "Si 0.140 1.586 -0.959", "F 1.474 1.859 -1.914", "F -0.990 1.018 0.121", "O -0.466 -2.015 0.117", "Si -1.231 -1.726 1.584", "F -0.962 1.986 -2.127", "O 0.196 -0.173 -1.593", "O 1.441 0.995 0.378", "H -1.369 -3.022 2.290", "H -0.434 -0.792 2.411", "H -2.556 -1.157 1.270", "H 1.146 1.021 1.305", "H 0.998 -0.442 -2.071", "H -0.055 -0.910 -0.946", "H 2.314 1.423 0.343", "H 0.167 -2.750 0.068"]}, "run_times": ["search by a learned potential (OrbMol-v2) plus a model of solvation, 2 runs (8 to 17 atoms): 125 to 1,113 s each on 16 vCPUs (AMD EPYC).", "convergence of saddles, with the descents to their ends, by B3LYP-D4 in C-PCM water, in PySCF, 4 runs (17 atoms): 382 to 556 s each on 8 vCPUs (AMD EPYC).", "relaxation of the lowest candidates by B3LYP-D4 in C-PCM water, in PySCF, 4 runs (17 atoms): 194 to 296 s each on 8 vCPUs (AMD EPYC, Intel Xeon).", "vibrations by B3LYP-D4 in C-PCM water, in PySCF, 7 runs (17 atoms): 169 to 316 s each on 16 vCPUs (AMD EPYC, Intel Xeon).", "def2-TZVPD single points in PySCF, in four functionals in SMD water, and in ωB97M-V also in C-PCM and a vacuum, 13 runs (2 to 17 atoms): 11 to 487 s each on 4 vCPUs (AMD EPYC, Intel Xeon).", "search by a learned potential (OrbMol-v2) plus a model of solvation, 4 runs (2 to 9 atoms): 11 to 175 s each on 4 vCPUs (AMD EPYC, Intel Xeon).", "relaxation of the lowest candidates by B3LYP-D4 in C-PCM water, in PySCF, 5 runs (2 to 9 atoms): 12 to 142 s each on 4 vCPUs (AMD EPYC, Intel Xeon).", "vibrations by B3LYP-D4 in C-PCM water, in PySCF, 5 runs (2 to 9 atoms): 7 to 130 s each on 4 vCPUs (AMD EPYC)."]}